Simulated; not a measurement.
{"formula": "Au3AlBi2", "space_group": "Pm", "property": "band gap", "method": {"name": "HSE06, without phonons or spin–orbit coupling, but for the values that name the coupling", "program": "dft", "known_error": "In our tests HSE06 closed several narrow gaps, of up to 0.3 eV, and an optical one of 0.75 eV. A zero can also be false where the real crystal has a lower symmetry."}, "structure": {"cell": {"a": 4.241, "b": 3.974, "c": 7.862, "beta": 92.34}, "sites": [["Au", "1a", 0, 0, 0], ["Au", "1a", 0.4507, 0, 0.7476], ["Au", "1b", 0.6673, 0.5, 0.5238], ["Al", "1b", 0.0506, 0.5, 0.7789], ["Bi", "1a", 0.1099, 0, 0.3947], ["Bi", "1b", 0.5507, 0.5, 0.1366]], "relaxed_in": "r²SCAN", "starting_structure": "a calculated one from the Alexandria database"}, "values": {"band_gap_eV": 0.0, "band_gap_with_spin_orbit_eV": 0.0}, "ground_state": {"method": "r²SCAN", "program": "dft", "energy_above_hull_meV_per_atom": 86, "band_gap_eV": 0.0, "band_gap_with_spin_orbit_eV": 0.0, "magnetic_order": "none"}, "notes_on_the_results": {"notes": ["When HSE06 is made self-consistent with spin–orbit coupling, there is still no gap.", "The remaining notes are on the crystal's structure and ground state.", "The crystal's relaxation began in space group P1 with 6 atoms in the primitive cell, and ended within 0.03 Å of the higher symmetry of space group Pm."]}, "run_times": {"this_property": ["HSE06 single point with band energies (6 atoms, 147 k-points, bands at 8 k-points): 29 s on 16 vCPUs (AMD EPYC).", "r²SCAN+SOC single point with band energies (6 atoms, 216 k-points, with a search for the band edges over many further k-points): 24 s on 16 vCPUs (AMD EPYC).", "HSE06+SOC single point with band energies (6 atoms, 147 k-points, bands at 4 k-points): 3.5 min on 16 vCPUs (AMD EPYC).", "Together these used 70 vCPU-minutes."]}}